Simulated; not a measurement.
{"formula": "Na2LiIrBr6", "space_group": "R3", "property": "refractive index and optical absorption", "method": {"name": "r²SCAN+rVV10 by independent particles, moved to HSE06's gap, without excitons, local fields, phonons or spin–orbit coupling", "program": "dft", "known_error": "In our tests on 54 crystals with direct gaps over 1.2 eV, it missed the refractive index measured below the gap by 3% on average, while Abbe numbers were about a quarter too high, and absorption near the edge was often only half the measured."}, "notes": ["If p, d or f levels of Ir form a band edge, spin–orbit coupling mixes them, which can brighten a weak or forbidden transition, though not one that parity forbids.", "If this gap lies between the filled and the empty d levels of Ir, excitations within that shell can absorb light far below it.", "The onsets share the error of HSE06's gap. In our tests on nine compounds of Pd, Pt or Ir without moments, none an oxide, fluoride or chloride, HSE06 missed the measured gap by 0.3 eV on average, either way.", "Coordinates of k are in the reciprocal axes of the conventional cell.", "The remaining notes are on the crystal's structure and ground state.", "In our tests on compounds of Rh, Ir, Pd, Pt or Au with oxygen or a halogen, the gap in r²SCAN+rVV10 was typically 30 to 50% narrower than HSE06's, which may itself be too wide.", "With spin–orbit coupling a gap in r²SCAN+rVV10 is usually too narrow, so it needn't be nearer the real one than the gap without."], "caution": "Some of these results are doubtful; see the notes after them.", "values": {"refractive_index_at_long_wavelengths": 1.91, "electronic_permittivity": 3.64, "refractive_index_at_589_nm": 1.97, "refractive_index_at_589_nm_by_polarisation": {"across c": 1.98, "along c": 1.95}, "birefringence_at_long_wavelengths": 0.018, "birefringence_at_589_nm": 0.024, "abbe_number": 19, "onset_of_direct_absorption_at_1_per_μm_eV": 3.48, "onset_above_band_gap_eV": 0.06, "onset_of_direct_absorption_at_10_per_μm_eV": 3.62, "direct_absorption_at_589_nm_per_μm": 0, "efficiency_of_an_ideal_solar_cell_0.5_μm_thick_by_direct_absorption_percent": 1.4}, "structure": {"cell": {"a": 6.771, "c": 20.161}, "sites": [["Na", "3a", 0, 0, 0], ["Na", "3a", 0, 0, 0.4956], ["Li", "3a", 0, 0, 0.1656], ["Ir", "3a", 0, 0, 0.8248], ["Br", "9b", 0.0028, 0.3032, 0.7525], ["Br", "9b", 0.0186, 0.7097, 0.8984]], "relaxed_in": "r²SCAN+rVV10", "starting_structure": "a calculated one from the Alexandria database"}, "ground_state": {"method": "r²SCAN+rVV10", "program": "dft", "energy_above_hull_meV_per_atom": 48, "magnetic_order": "none"}, "notes_on_the_results": {"notes": ["Every transition is moved up by 1.10 eV, which makes the least direct gap 3.43 eV, as in HSE06. That is also its band gap, to within 0.02 eV.", "The transition across r²SCAN+rVV10's least direct gap, at a point near k = (0.11, 0.33, 1.03), is weak: its Kane energy 2|p|²/m is 0.01 eV, as a mean over polarisations. The first transition at that point whose mean Kane energy is 1 eV or more lies 2.35 eV higher.", "The polarisations' onsets lie close together: their spread, from where one reaches 1 per μm to where all do, is 0.05 eV.", "Up to 10 eV, the mean ε₂, smoothed by 0.1 eV, has peaks of 1.3 at 3.7 eV, 4.6 at 5.3 eV and 5.8 at 6.8 eV.", "Spin–orbit coupling, which is left out, narrows the least direct gap by 0.17 eV, and may move the onsets by as much."]}, "run_times": {"this_property": ["HSE06 single point with band energies (10 atoms, 50 k-points, bands at 4 k-points): 33 s on 16 vCPUs (Intel Xeon).", "r²SCAN+rVV10 single point with independent-particle optics (10 atoms, 4×4×4 k-mesh, 94 bands, k·p interpolation between the k-points): 49 s on 4 vCPUs (Intel Xeon).", "r²SCAN+rVV10 single point with independent-particle optics (10 atoms, 4×4×4 k-mesh, 1 k-point for the optics, 24 empty bands): 52 s on 4 vCPUs (Intel Xeon).", "Together these used 16 vCPU-minutes."]}}